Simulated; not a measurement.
{"material": "YS on Si(110)", "family": "metallic compounds on silicon and germanium", "design": {"semiconductor": "Si", "face": "(110)", "contact": "YS"}, "name": "YS on Si(110)", "semiconductor": "Si", "semiconductor_face": "(110)", "contact": "YS", "contact_structure": "relaxed from COD 1539528", "contact_space_group": "Fm-3m", "spin": "none, so any magnetic order is left out", "terminating_element": null, "segregated_element": null, "method": "Periodic cells of alternating semiconductor and contact, each with two interfaces and its own orientation of the contact, which takes the strain. The learned potential PET-MAD chose each cell's endings and arrangement. Our DFT code then relaxed all but the semiconductor's middle in r²SCAN (PAW, 480 eV). A barrier joins r²SCAN's Fermi level to the bulk's HSE06 band edges through the electrostatic potential in that middle, with spin–orbit coupling in the valence edge. It and the interface energy are means of the cell's two interfaces. The interface energy is against the bulk semiconductor and the strained contact, whose strain energy is the learned potential's, at the chemical potentials given, which are in the middle of any range that is left free, and against the pure element for any added atoms. That with no reservoir has each cell at the potentials that favour it least, of those that the two crystals allow. A relaxation has settled once its forces are under 0.12 eV/Å and the next step promises under 0.03 eV, or once they are under 0.35 eV/Å and two steps have gained under 0.03 eV.", "check_against_measurements": {"summary": "This method failed its comparison with measurements on such contacts. Against published barriers of 12 compound contacts on Si and Ge, half of them sputtered nitrides and most with one reading, it was 0.30 eV off (root mean square). The difference between two contacts was 0.36 eV off, which is worse than the 0.26 eV of predicting none, and had the right sign in only 7 of 18 pairs that differ by 0.2 eV or more. Three of the nitrides, including the worst miss, had an amorphous layer at the interface, which the calculation lacks, but it fails without them too. SiGe and interface energies are unchecked. So these values are this method's, and aren't known to be a real contact's.", "properties": {}}, "notes": ["every interface is clean and at 0 K; the search lets the outer 3 to 4 Å of each crystal mix, which for a reactive metal can take up most or all of the contact, as that may be only 11 Å thick", "the search is short and can miss the lowest arrangement, and the barriers have no image lowering or band bending", "the k-mesh is shifted to leave out the zone's centre, so states at a band's very edge aren't sampled; a negative barrier means that the Fermi level lies in the band, and its size is rough", "VASP supplied the band edges' small steps from the k-mesh to the true extrema, and the spin–orbit shift"], "caution": "Some of these results are doubtful; see the notes after them.", "electron_barrier_eV": 0.76, "hole_barrier_eV": 0.35, "hse06_band_gap_eV": 1.12, "interface_energy_J_per_m2": 0.87, "interface_energy_with_no_reservoir_J_per_m2": 1.36, "values_are": "means over the cells", "cells_without_a_result": 0, "barrier_standard_error_eV": 0.12, "barrier_standard_error_is": "from these cells' scatter", "chemical_potentials_against_the_elements_eV": {"Si": 0.0, "Y": -2.28, "S": -2.28}, "cells": [{"contact_face": "(100)", "contact_strains_percent": [4.4, -1.6], "area_angstrom2": 62.8, "formula": "S20Si78Y20", "electron_barrier_eV": 0.93, "hole_barrier_eV": 0.18, "interface_energy_J_per_m2": 0.69, "k_mesh": [6, 2, 1], "largest_force_eV_per_angstrom": 0.055, "relaxation_settled": true, "thickest_mixed_layer_angstrom": 0.0, "contact_atoms": 40, "contact_atoms_over_3.6_angstrom_from_the_semiconductors": 28, "structure_from_the_learned_potential": {"lattice_angstrom": [[0.0, 5.44, 0.0], [-11.539, 0.0, 0.0], [-3.869, -0.021, 40.332]], "species": ["S", "S", "Y", "Y", "Y", "Y", "S", "S", "S", "S", "S", "S", "Y", "Y", "Y", "Y", "Si", "Si", "Si", "Si", "Si", "Si", "Si", "Si", "Si", "Si", "Si", "Si", "Si", "Si", "Si", "Si", "Si", "Si", "Si", "Si", "Si", "Si", "Si", "Si", "Si", "Si", "Si", "Si", "Si", "Si", "Si", "Si", "Si", "Si", "Si", "Si", "Si", "Si", "Si", "Si", "Si", "Si", "Si", "Si", "Si", "Si", "Si", "Si", "Si", "Si", "Si", "Si", "Si", "Si", "Si", "Si", "Si", "Si", "Si", "Si", "Si", "Si", "Si", "Si", "Si", "Si", "Si", "Si", "Si", "Si", "Si", "Si", "Si", "Si", "Si", "Si", "Si", "Si", "Y", "Y", "Y", "Y", "S", "S", "S", "S", "S", "S", "Y", "Y", "Y", "Y", "S", "S", "Y", "Y", "Y", "Y", "S", "S", "S", "S"], "cartesian_positions_angstrom": [[-9.596, 0.664, -17.359], [-3.826, 0.719, -17.358], [-9.597, 3.387, -17.457], [-3.827, 3.434, -17.456], [-6.713, 0.691, -17.437], [-0.943, 0.69, -17.437], [-6.712, 3.412, -17.31], [-0.943, 3.41, -17.311], [-9.599, 3.269, -14.771], [-3.828, 3.553, -14.769], [-6.72, 0.695, -14.683], [-0.944, 0.691, -14.683], [-6.712, 3.415, -14.249], [-0.944, 3.411, -14.251], [-3.832, 0.97, -13.692], [-9.602, 0.418, -13.699], [-7.799, 4.04, -11.622], [-2.028, 2.782, -11.622], [-5.643, 2.777, -11.622], [-11.407, 4.047, -11.622], [-9.607, 2.486, -11.558], [-3.838, 4.333, -11.557], [-1.904, 1.406, -9.686], [-7.675, 5.41, -9.682], [-5.773, 1.404, -9.685], [-0.003, 5.413, -9.681], [-9.608, 1.312, -9.57], [-3.839, 0.066, -9.569], [-1.91, 2.724, -7.718], [-5.77, 2.723, -7.718], [0.001, 4.089, -7.717], [-7.68, 4.088, -7.717], [-9.61, 2.719, -7.689], [-3.84, 4.092, -7.691], [-1.92, 1.366, -5.783], [-9.612, 1.365, -5.764], [-5.766, 1.365, -5.782], [0.003, 0.001, -5.779], [-7.69, -0.0, -5.78], [-3.843, -0.0, -5.763], [0.0, 4.08, -3.846], [-7.693, 4.08, -3.846], [-3.846, 4.08, -3.846], [-9.616, 2.72, -3.846], [-5.77, 2.72, -3.846], [-1.923, 2.72, -3.846], [-9.616, 1.36, -1.923], [-5.77, 1.36, -1.923], [-1.923, 1.36, -1.923], [-7.693, 0.0, -1.923], [-3.846, 0.0, -1.923], [0.0, 0.0, -1.923], [-7.693, 4.08, 0.0], [-3.846, 4.08, 0.0], [0.0, 4.08, 0.0], [-5.77, 2.72, 0.0], [-1.923, 2.72, 0.0], [-9.616, 2.72, 0.0], [-5.77, 1.36, 1.923], [-1.923, 1.36, 1.923], [-9.616, 1.36, 1.923], [-3.846, 0.0, 1.923], [0.0, 0.0, 1.923], [-7.693, 0.0, 1.923], [-3.846, 4.08, 3.846], [0.0, 4.08, 3.846], [-7.693, 4.08, 3.846], [-1.923, 2.72, 3.846], [-9.616, 2.72, 3.846], [-5.77, 2.72, 3.846], [-1.926, 1.36, 5.762], [-9.62, 1.361, 5.781], [-5.774, 1.36, 5.78], [-0.004, -0.005, 5.782], [-7.698, -0.005, 5.765], [-3.851, -0.005, 5.782], [-7.699, 4.079, 7.689], [-1.931, 2.708, 7.688], [-11.54, 4.077, 7.716], [-3.86, 4.077, 7.717], [-9.631, 2.712, 7.719], [-5.77, 2.711, 7.718], [-7.705, 0.053, 9.567], [-1.934, 1.293, 9.565], [-9.64, 1.387, 9.683], [-3.869, 5.396, 9.684], [-11.541, 5.391, 9.686], [-5.769, 1.39, 9.685], [-7.709, 4.317, 11.553], [-1.938, 2.461, 11.555], [-0.129, 4.016, 11.624], [-5.899, 2.765, 11.622], [-3.738, 4.023, 11.621], [-9.51, 2.756, 11.621], [-7.703, 0.944, 13.697], [-1.93, 0.401, 13.704], [-10.58, 3.395, 14.257], [-4.81, 3.384, 14.256], [-4.81, 0.665, 14.682], [-10.587, 0.675, 14.684], [-1.928, 3.248, 14.768], [-7.697, 3.531, 14.768], [-4.815, 3.388, 17.306], [-10.585, 3.391, 17.306], [-4.816, 0.668, 17.438], [-10.586, 0.67, 17.44], [-7.699, 3.411, 17.456], [-1.929, 3.365, 17.456], [-7.7, 0.696, 17.353], [-1.93, 0.641, 17.352], [-10.58, 3.39, 20.161], [-7.696, 0.686, 20.161], [-4.811, 3.388, 20.161], [-1.926, 0.652, 20.161], [-7.695, 3.406, 20.166], [-4.811, 0.668, 20.167], [-1.926, 3.373, 20.166], [-10.581, 0.67, 20.168]]}, "structure_relaxed_in_r2scan": {"lattice_angstrom": [[0.0, 5.44, 0.0], [-11.539, 0.0, 0.0], [-3.869, -0.019, 40.379]], "species": ["S", "S", "Y", "Y", "Y", "Y", "S", "S", "S", "S", "S", "S", "Y", "Y", "Y", "Y", "Si", "Si", "Si", "Si", "Si", "Si", "Si", "Si", "Si", "Si", "Si", "Si", "Si", "Si", "Si", "Si", "Si", "Si", "Si", "Si", "Si", "Si", "Si", "Si", "Si", "Si", "Si", "Si", "Si", "Si", "Si", "Si", "Si", "Si", "Si", "Si", "Si", "Si", "Si", "Si", "Si", "Si", "Si", "Si", "Si", "Si", "Si", "Si", "Si", "Si", "Si", "Si", "Si", "Si", "Si", "Si", "Si", "Si", "Si", "Si", "Si", "Si", "Si", "Si", "Si", "Si", "Si", "Si", "Si", "Si", "Si", "Si", "Si", "Si", "Si", "Si", "Si", "Si", "Y", "Y", "Y", "Y", "S", "S", "S", "S", "S", "S", "Y", "Y", "Y", "Y", "S", "S", "Y", "Y", "Y", "Y", "S", "S", "S", "S"], "cartesian_positions_angstrom": [[-9.598, 0.665, -17.39], [-3.829, 0.712, -17.391], [-9.597, 3.387, -17.438], [-3.827, 3.43, -17.438], [-6.713, 0.689, -17.406], [-0.943, 0.689, -17.406], [-6.713, 3.409, -17.36], [-0.943, 3.408, -17.361], [-9.598, 3.265, -14.784], [-3.829, 3.55, -14.783], [-6.714, 0.689, -14.7], [-0.944, 0.686, -14.7], [-6.712, 3.41, -14.178], [-0.943, 3.405, -14.178], [-3.83, 0.926, -13.674], [-9.6, 0.451, -13.679], [-7.805, 4.047, -11.625], [-2.035, 2.764, -11.624], [-5.642, 2.761, -11.621], [-11.411, 4.05, -11.622], [-9.61, 2.474, -11.562], [-3.841, 4.336, -11.56], [-1.906, 1.404, -9.678], [-7.676, 5.404, -9.677], [-5.774, 1.402, -9.676], [-0.005, 5.406, -9.676], [-9.61, 1.301, -9.565], [-3.84, 0.068, -9.562], [-1.913, 2.722, -7.715], [-5.771, 2.722, -7.714], [-0.002, 4.083, -7.715], [-7.681, 4.083, -7.715], [-9.611, 2.715, -7.69], [-3.842, 4.091, -7.689], [-1.921, 1.364, -5.783], [-9.613, 1.367, -5.763], [-5.766, 1.363, -5.783], [0.004, -0.001, -5.782], [-7.691, -0.001, -5.783], [-3.843, -0.004, -5.762], [0.0, 4.08, -3.846], [-7.693, 4.08, -3.846], [-3.846, 4.08, -3.846], [-9.616, 2.72, -3.846], [-5.77, 2.72, -3.846], [-1.923, 2.72, -3.846], [-9.616, 1.36, -1.923], [-5.77, 1.36, -1.923], [-1.923, 1.36, -1.923], [-7.693, 0.0, -1.923], [-3.846, 0.0, -1.923], [0.0, 0.0, -1.923], [-7.693, 4.08, 0.0], [-3.846, 4.08, 0.0], [0.0, 4.08, 0.0], [-5.77, 2.72, 0.0], [-1.923, 2.72, 0.0], [-9.616, 2.72, 0.0], [-5.77, 1.36, 1.923], [-1.923, 1.36, 1.923], [-9.616, 1.36, 1.923], [-3.846, 0.0, 1.923], [0.0, 0.0, 1.923], [-7.693, 0.0, 1.923], [-3.846, 4.08, 3.846], [0.0, 4.08, 3.846], [-7.693, 4.08, 3.846], [-1.923, 2.72, 3.846], [-9.616, 2.72, 3.846], [-5.77, 2.72, 3.846], [-1.927, 1.363, 5.761], [-9.618, 1.36, 5.78], [-5.773, 1.36, 5.781], [-0.004, -0.004, 5.784], [-7.696, -0.007, 5.763], [-3.849, -0.005, 5.784], [-7.699, 4.083, 7.688], [-1.928, 2.707, 7.689], [-11.538, 4.076, 7.713], [-3.858, 4.075, 7.713], [-9.628, 2.714, 7.713], [-5.769, 2.715, 7.714], [-7.7, 0.059, 9.561], [-1.931, 1.291, 9.562], [-9.634, 1.393, 9.674], [-3.865, 5.396, 9.674], [-11.536, 5.396, 9.675], [-5.766, 1.394, 9.675], [-7.703, 4.325, 11.557], [-1.933, 2.464, 11.559], [-0.127, 4.035, 11.619], [-5.897, 2.753, 11.619], [-3.735, 4.038, 11.619], [-9.505, 2.751, 11.619], [-7.697, 0.911, 13.672], [-1.928, 0.435, 13.673], [-10.583, 3.392, 14.175], [-4.812, 3.392, 14.174], [-4.814, 0.672, 14.692], [-10.582, 0.672, 14.692], [-1.928, 3.248, 14.776], [-7.698, 3.534, 14.776], [-4.814, 3.389, 17.352], [-10.584, 3.39, 17.352], [-4.813, 0.669, 17.398], [-10.583, 0.67, 17.398], [-7.699, 3.411, 17.43], [-1.929, 3.368, 17.43], [-7.698, 0.694, 17.38], [-1.928, 0.646, 17.38], [-10.584, 3.39, 20.184], [-7.699, 0.686, 20.184], [-4.814, 3.39, 20.184], [-1.93, 0.654, 20.184], [-7.699, 3.402, 20.185], [-4.814, 0.67, 20.184], [-1.929, 3.378, 20.185], [-10.584, 0.67, 20.184]]}}, {"contact_face": "(110)", "contact_strains_percent": [-1.6, -1.6], "area_angstrom2": 41.8, "formula": "S14Si52Y12", "electron_barrier_eV": 0.53, "hole_barrier_eV": 0.59, "interface_energy_J_per_m2": 0.89, "k_mesh": [4, 4, 1], "largest_force_eV_per_angstrom": 0.074, "relaxation_settled": true, "thickest_mixed_layer_angstrom": 0.0, "contact_atoms": 26, "contact_atoms_over_3.6_angstrom_from_the_semiconductors": 20, "structure_from_the_learned_potential": {"lattice_angstrom": [[3.846, 5.44, 0.0], [-3.846, 5.44, 0.0], [-0.024, -5.459, 39.093]], "species": ["S", "S", "Y", "Y", "Y", "S", "S", "Si", "Si", "Si", "Si", "Si", "Si", "Si", "Si", "Si", "Si", "Si", "Si", "Si", "Si", "Si", "Si", "Si", "Si", "Si", "Si", "Si", "Si", "Si", "Si", "Si", "Si", "Si", "Si", "Si", "Si", "Si", "Si", "Si", "Si", "Si", "Si", "Si", "Si", "Si", "Si", "Si", "Si", "Si", "Si", "Si", "Si", "Si", "Si", "Si", "Si", "Si", "Si", "S", "S", "Y", "Y", "Y", "S", "S", "Y", "Y", "S", "S", "Y", "Y", "S", "S", "Y", "Y", "S", "S"], "cartesian_positions_angstrom": [[0.024, 4.788, -15.632], [0.003, 10.227, -15.632], [-0.004, 2.07, -15.523], [0.029, 7.51, -15.522], [-1.91, 4.766, -13.674], [-1.911, 7.434, -13.612], [1.937, 7.405, -13.574], [0.034, 9.652, -11.602], [-0.01, 4.211, -11.6], [1.936, 2.907, -11.531], [-1.91, 2.78, -11.416], [-1.914, 6.828, -9.678], [-0.02, 5.433, -9.608], [-3.809, 5.432, -9.608], [1.932, 6.733, -9.604], [-1.917, 8.177, -7.727], [-1.917, 2.716, -7.708], [-0.001, 4.088, -7.681], [0.016, 9.527, -7.68], [-1.919, 6.811, -5.787], [1.927, 6.798, -5.775], [-3.84, 5.446, -5.764], [-0.001, 5.445, -5.764], [0.0, 9.519, -3.846], [0.0, 4.08, -3.846], [1.923, 2.72, -3.846], [-1.923, 2.72, -3.846], [-1.923, 6.8, -1.923], [1.923, 6.8, -1.923], [-3.846, 5.44, -1.923], [0.0, 5.44, -1.923], [0.0, 9.519, 0.0], [0.0, 4.08, 0.0], [-1.923, 8.159, 0.0], [-1.923, 2.72, 0.0], [-1.923, 6.8, 1.923], [1.923, 6.8, 1.923], [-3.846, 5.44, 1.923], [0.0, 5.44, 1.923], [0.0, 9.519, 3.846], [0.0, 4.08, 3.846], [-1.923, 8.159, 3.846], [-1.923, 2.72, 3.846], [-1.927, 6.806, 5.787], [1.92, 6.794, 5.775], [-3.847, 5.441, 5.765], [-0.008, 5.442, 5.765], [-0.015, 4.079, 7.679], [0.002, 9.518, 7.679], [-1.93, 2.708, 7.709], [-1.93, 8.169, 7.728], [1.912, 6.718, 9.602], [-3.831, 5.415, 9.612], [-0.039, 5.416, 9.61], [-1.934, 6.81, 9.672], [-1.934, 2.758, 11.421], [1.913, 2.881, 11.53], [-0.028, 4.192, 11.602], [0.009, 9.63, 11.604], [1.911, 7.374, 13.575], [-1.935, 7.408, 13.615], [-1.932, 4.738, 13.674], [0.006, 7.487, 15.524], [-0.028, 2.046, 15.524], [-0.021, 10.203, 15.631], [-0.001, 4.765, 15.634], [1.913, 4.767, 17.601], [-1.934, 4.767, 17.62], [1.913, 7.485, 17.527], [-1.933, 7.493, 17.514], [-0.01, 2.045, 19.546], [-0.01, 7.485, 19.546], [-0.01, 4.767, 19.546], [-0.011, 10.207, 19.547], [1.913, 4.769, 21.472], [-1.934, 4.768, 21.488], [1.912, 7.494, 21.581], [-1.934, 7.486, 21.569]]}, "structure_relaxed_in_r2scan": {"lattice_angstrom": [[3.846, 5.44, 0.0], [-3.846, 5.44, 0.0], [-0.022, -5.464, 39.068]], "species": ["S", "S", "Y", "Y", "Y", "S", "S", "Si", "Si", "Si", "Si", "Si", "Si", "Si", "Si", "Si", "Si", "Si", "Si", "Si", "Si", "Si", "Si", "Si", "Si", "Si", "Si", "Si", "Si", "Si", "Si", "Si", "Si", "Si", "Si", "Si", "Si", "Si", "Si", "Si", "Si", "Si", "Si", "Si", "Si", "Si", "Si", "Si", "Si", "Si", "Si", "Si", "Si", "Si", "Si", "Si", "Si", "Si", "Si", "S", "S", "Y", "Y", "Y", "S", "S", "Y", "Y", "S", "S", "Y", "Y", "S", "S", "Y", "Y", "S", "S"], "cartesian_positions_angstrom": [[0.005, 4.777, -15.649], [0.019, 10.217, -15.65], [-0.001, 2.062, -15.486], [0.024, 7.502, -15.486], [-1.912, 4.758, -13.62], [-1.912, 7.431, -13.586], [1.934, 7.413, -13.558], [0.015, 9.643, -11.588], [0.004, 4.203, -11.587], [1.933, 2.888, -11.492], [-1.913, 2.795, -11.372], [-1.916, 6.815, -9.659], [-0.02, 5.427, -9.601], [-3.811, 5.427, -9.602], [1.931, 6.727, -9.59], [-1.918, 8.174, -7.723], [-1.918, 2.712, -7.699], [-0.004, 4.085, -7.683], [0.015, 9.524, -7.683], [-1.92, 6.811, -5.784], [1.926, 6.795, -5.769], [-3.839, 5.439, -5.765], [-0.002, 5.439, -5.765], [0.0, 9.519, -3.846], [0.0, 4.08, -3.846], [1.923, 2.72, -3.846], [-1.923, 2.72, -3.846], [-1.923, 6.8, -1.923], [1.923, 6.8, -1.923], [-3.846, 5.44, -1.923], [0.0, 5.44, -1.923], [0.0, 9.519, 0.0], [0.0, 4.08, 0.0], [-1.923, 8.159, 0.0], [-1.923, 2.72, 0.0], [-1.923, 6.8, 1.923], [1.923, 6.8, 1.923], [-3.846, 5.44, 1.923], [0.0, 5.44, 1.923], [0.0, 9.519, 3.846], [0.0, 4.08, 3.846], [-1.923, 8.159, 3.846], [-1.923, 2.72, 3.846], [-1.926, 6.808, 5.784], [1.92, 6.792, 5.769], [-3.844, 5.435, 5.767], [-0.008, 5.435, 5.767], [-0.014, 4.076, 7.684], [0.004, 9.516, 7.684], [-1.928, 2.703, 7.702], [-1.929, 8.164, 7.727], [1.916, 6.715, 9.593], [-3.826, 5.414, 9.606], [-0.035, 5.414, 9.606], [-1.931, 6.803, 9.663], [-1.932, 2.781, 11.377], [1.914, 2.874, 11.498], [-0.014, 4.19, 11.593], [-0.003, 9.629, 11.592], [1.914, 7.395, 13.562], [-1.933, 7.414, 13.591], [-1.932, 4.74, 13.627], [0.003, 7.481, 15.492], [-0.022, 2.041, 15.492], [-0.003, 10.196, 15.657], [-0.018, 4.756, 15.657], [1.913, 4.77, 17.6], [-1.934, 4.768, 17.605], [1.913, 7.493, 17.526], [-1.934, 7.486, 17.527], [-0.011, 2.046, 19.539], [-0.01, 7.485, 19.539], [-0.01, 4.768, 19.539], [-0.011, 10.207, 19.539], [1.913, 4.767, 21.473], [-1.934, 4.769, 21.478], [1.913, 7.485, 21.55], [-1.934, 7.492, 21.55]]}}, {"contact_face": "(110)", "contact_strains_percent": [-1.6, -1.6], "area_angstrom2": 62.8, "formula": "S21Si78Y19", "electron_barrier_eV": 0.83, "hole_barrier_eV": 0.29, "interface_energy_J_per_m2": 1.03, "k_mesh": [4, 4, 1], "largest_force_eV_per_angstrom": 0.072, "relaxation_settled": true, "thickest_mixed_layer_angstrom": 0.0, "contact_atoms": 40, "contact_atoms_over_3.6_angstrom_from_the_semiconductors": 30, "structure_from_the_learned_potential": {"lattice_angstrom": [[3.846, 5.44, 0.0], [-7.693, 5.44, 0.0], [1.261, -3.654, 39.368]], "species": ["Y", "Y", "S", "S", "Y", "S", "S", "S", "S", "Y", "Y", "Si", "Si", "Si", "Si", "Si", "Si", "Si", "Si", "Si", "Si", "Si", "Si", "Si", "Si", "Si", "Si", "Si", "Si", "Si", "Si", "Si", "Si", "Si", "Si", "Si", "Si", "Si", "Si", "Si", "Si", "Si", "Si", "Si", "Si", "Si", "Si", "Si", "Si", "Si", "Si", "Si", "Si", "Si", "Si", "Si", "Si", "Si", "Si", "Si", "Si", "Si", "Si", "Si", "Si", "Si", "Si", "Si", "Si", "Si", "Si", "Si", "Si", "Si", "Si", "Si", "Si", "Si", "Si", "Si", "Si", "Si", "Si", "Si", "Si", "Si", "Si", "Si", "Si", "Y", "Y", "S", "S", "S", "S", "Y", "S", "S", "Y", "Y", "Y", "Y", "Y", "S", "S", "S", "Y", "Y", "Y", "S", "S", "S", "Y", "Y", "Y", "S", "S", "S"], "cartesian_positions_angstrom": [[-2.224, 4.259, -15.744], [-3.528, 8.012, -15.747], [0.315, 5.231, -15.743], [-6.066, 7.044, -15.73], [2.896, 6.136, -15.678], [-0.954, 8.86, -15.604], [-2.876, 6.139, -14.018], [-1.743, 2.387, -13.742], [-4.021, 9.88, -13.742], [-5.406, 5.505, -13.471], [-0.342, 6.732, -13.457], [-5.892, 7.944, -11.684], [0.153, 4.304, -11.675], [-3.929, 9.22, -11.538], [-1.82, 3.044, -11.538], [-1.853, 8.111, -11.441], [-3.896, 4.152, -11.434], [-1.882, 1.414, -9.739], [-3.867, 10.841, -9.735], [-5.809, 6.797, -9.631], [0.059, 5.46, -9.629], [-1.898, 6.778, -9.542], [-3.854, 5.477, -9.533], [-1.889, 2.742, -7.753], [-3.867, 9.506, -7.754], [1.904, 2.699, -7.691], [0.032, 4.111, -7.693], [-1.919, 8.17, -7.663], [-3.836, 4.078, -7.661], [-1.922, 6.802, -5.754], [-5.772, 6.789, -5.766], [-1.91, 1.376, -5.802], [-3.841, 5.441, -5.751], [-0.006, -0.012, -5.8], [0.01, 5.454, -5.765], [-3.846, 4.08, -3.846], [-3.846, 9.519, -3.846], [0.0, 4.08, -3.846], [-1.923, 8.159, -3.846], [1.923, 2.72, -3.846], [-1.923, 2.72, -3.846], [-1.923, 6.8, -1.923], [-5.77, 6.8, -1.923], [-1.923, 1.36, -1.923], [-3.846, 5.44, -1.923], [0.0, 0.0, -1.923], [0.0, 5.44, -1.923], [-3.846, 4.08, 0.0], [-3.846, 9.519, 0.0], [0.0, 4.08, 0.0], [-1.923, 8.159, 0.0], [1.923, 2.72, 0.0], [-1.923, 2.72, 0.0], [-1.923, 6.8, 1.923], [-5.77, 6.8, 1.923], [-1.923, 1.36, 1.923], [-3.846, 5.44, 1.923], [0.0, 0.0, 1.923], [0.0, 5.44, 1.923], [-3.846, 4.08, 3.846], [-3.846, 9.519, 3.846], [0.0, 4.08, 3.846], [-1.923, 8.159, 3.846], [1.923, 2.72, 3.846], [-1.923, 2.72, 3.846], [-1.929, 6.798, 5.751], [-5.779, 6.785, 5.766], [-1.918, 1.373, 5.802], [-3.848, 5.438, 5.752], [-0.013, -0.016, 5.802], [0.002, 5.451, 5.765], [-3.851, 4.068, 7.658], [-1.933, 8.161, 7.661], [0.018, 4.101, 7.69], [1.89, 2.691, 7.694], [-3.88, 9.498, 7.754], [-1.904, 2.733, 7.756], [-3.876, 5.463, 9.534], [-1.918, 6.76, 9.534], [0.037, 5.44, 9.631], [-5.831, 6.783, 9.632], [-3.887, 10.826, 9.739], [-1.905, 1.395, 9.736], [-3.921, 4.133, 11.433], [-1.875, 8.085, 11.435], [-1.847, 3.022, 11.536], [-3.95, 9.197, 11.538], [0.123, 4.285, 11.678], [-5.917, 7.929, 11.684], [-0.365, 6.721, 13.465], [-5.427, 5.495, 13.47], [-4.035, 9.856, 13.741], [-1.76, 2.369, 13.744], [-2.896, 6.11, 14.025], [-0.972, 8.83, 15.605], [2.872, 6.111, 15.676], [-6.088, 7.017, 15.742], [0.294, 5.202, 15.732], [-3.55, 7.99, 15.747], [-2.242, 4.229, 15.751], [0.953, 3.398, 17.733], [-0.338, 7.037, 17.728], [-5.45, 5.175, 17.734], [-1.596, 2.447, 17.7], [-2.898, 6.111, 17.686], [-4.192, 9.776, 17.682], [-2.254, 4.297, 19.681], [-3.536, 7.943, 19.666], [2.876, 6.091, 19.701], [-0.966, 8.822, 19.696], [-6.102, 7.019, 19.686], [0.302, 5.213, 19.673], [-5.46, 5.194, 21.63], [0.942, 3.418, 21.634], [-0.324, 6.998, 21.636], [-4.166, 9.7, 21.69], [-1.612, 2.486, 21.685], [-2.914, 6.146, 21.674]]}, "structure_relaxed_in_r2scan": {"lattice_angstrom": [[3.846, 5.44, 0.0], [-7.693, 5.44, 0.0], [1.265, -3.652, 39.352]], "species": ["Y", "Y", "S", "S", "Y", "S", "S", "S", "S", "Y", "Y", "Si", "Si", "Si", "Si", "Si", "Si", "Si", "Si", "Si", "Si", "Si", "Si", "Si", "Si", "Si", "Si", "Si", "Si", "Si", "Si", "Si", "Si", "Si", "Si", "Si", "Si", "Si", "Si", "Si", "Si", "Si", "Si", "Si", "Si", "Si", "Si", "Si", "Si", "Si", "Si", "Si", "Si", "Si", "Si", "Si", "Si", "Si", "Si", "Si", "Si", "Si", "Si", "Si", "Si", "Si", "Si", "Si", "Si", "Si", "Si", "Si", "Si", "Si", "Si", "Si", "Si", "Si", "Si", "Si", "Si", "Si", "Si", "Si", "Si", "Si", "Si", "Si", "Si", "Y", "Y", "S", "S", "S", "S", "Y", "S", "S", "Y", "Y", "Y", "Y", "Y", "S", "S", "S", "Y", "Y", "Y", "S", "S", "S", "Y", "Y", "Y", "S", "S", "S"], "cartesian_positions_angstrom": [[-2.226, 4.271, -15.679], [-3.528, 7.996, -15.684], [0.306, 5.235, -15.736], [-6.064, 7.038, -15.732], [2.894, 6.132, -15.666], [-0.956, 8.86, -15.657], [-2.876, 6.135, -13.957], [-1.732, 2.375, -13.752], [-4.034, 9.882, -13.751], [-5.428, 5.53, -13.394], [-0.319, 6.703, -13.364], [-5.891, 7.954, -11.673], [0.142, 4.277, -11.666], [-3.924, 9.231, -11.508], [-1.835, 3.02, -11.506], [-1.862, 8.115, -11.442], [-3.893, 4.145, -11.443], [-1.898, 1.394, -9.727], [-3.861, 10.855, -9.728], [-5.8, 6.798, -9.623], [0.044, 5.448, -9.624], [-1.905, 6.774, -9.533], [-3.851, 5.474, -9.528], [-1.896, 2.742, -7.75], [-3.864, 9.507, -7.75], [1.906, 2.7, -7.692], [0.027, 4.108, -7.691], [-1.922, 8.171, -7.665], [-3.838, 4.076, -7.662], [-1.923, 6.803, -5.755], [-5.771, 6.791, -5.768], [-1.912, 1.375, -5.8], [-3.841, 5.441, -5.753], [-0.006, -0.01, -5.798], [0.008, 5.453, -5.766], [-3.846, 4.08, -3.846], [-3.846, 9.519, -3.846], [0.0, 4.08, -3.846], [-1.923, 8.159, -3.846], [1.923, 2.72, -3.846], [-1.923, 2.72, -3.846], [-1.923, 6.8, -1.923], [-5.77, 6.8, -1.923], [-1.923, 1.36, -1.923], [-3.846, 5.44, -1.923], [0.0, 0.0, -1.923], [0.0, 5.44, -1.923], [-3.846, 4.08, 0.0], [-3.846, 9.519, 0.0], [0.0, 4.08, 0.0], [-1.923, 8.159, 0.0], [1.923, 2.72, 0.0], [-1.923, 2.72, 0.0], [-1.923, 6.8, 1.923], [-5.77, 6.8, 1.923], [-1.923, 1.36, 1.923], [-3.846, 5.44, 1.923], [0.0, 0.0, 1.923], [0.0, 5.44, 1.923], [-3.846, 4.08, 3.846], [-3.846, 9.519, 3.846], [0.0, 4.08, 3.846], [-1.923, 8.159, 3.846], [1.923, 2.72, 3.846], [-1.923, 2.72, 3.846], [-1.928, 6.8, 5.755], [-5.777, 6.788, 5.767], [-1.917, 1.373, 5.8], [-3.846, 5.437, 5.755], [-0.012, -0.015, 5.801], [0.003, 5.449, 5.768], [-3.848, 4.068, 7.665], [-1.932, 8.163, 7.666], [0.017, 4.101, 7.693], [1.896, 2.692, 7.694], [-3.874, 9.5, 7.752], [-1.905, 2.733, 7.754], [-3.866, 5.465, 9.534], [-1.919, 6.764, 9.534], [0.029, 5.438, 9.627], [-5.815, 6.79, 9.626], [-3.874, 10.844, 9.732], [-1.911, 1.383, 9.73], [-3.907, 4.128, 11.446], [-1.876, 8.098, 11.447], [-1.849, 3.006, 11.511], [-3.937, 9.219, 11.512], [0.123, 4.274, 11.674], [-5.909, 7.953, 11.673], [-0.341, 6.696, 13.389], [-5.448, 5.526, 13.38], [-4.043, 9.868, 13.756], [-1.744, 2.36, 13.757], [-2.894, 6.108, 13.964], [-0.972, 8.826, 15.665], [2.873, 6.111, 15.673], [-6.08, 7.01, 15.745], [0.29, 5.205, 15.74], [-3.548, 7.973, 15.685], [-2.246, 4.246, 15.692], [0.95, 3.391, 17.709], [-0.335, 7.028, 17.73], [-5.456, 5.182, 17.716], [-1.61, 2.47, 17.696], [-2.898, 6.115, 17.681], [-4.181, 9.744, 17.682], [-2.254, 4.296, 19.681], [-3.54, 7.931, 19.693], [2.878, 6.1, 19.669], [-0.972, 8.834, 19.695], [-6.101, 7.016, 19.682], [0.31, 5.198, 19.666], [-5.458, 5.2, 21.654], [0.946, 3.411, 21.647], [-0.328, 7.004, 21.631], [-4.174, 9.727, 21.678], [-1.611, 2.476, 21.679], [-2.898, 6.121, 21.665]]}}], "notes_on_the_results": {"notes": ["at hole barriers under 0.25 eV the Fermi level is inside r²SCAN's own valence band, whose holes may hold the barrier up", "the search could add or remove atoms at the chemical potentials given, as if from a reservoir, and the interface energy includes what that gained; had the two crystals been their only source, with pure elements left over, the same cells would give 1.36 J/m², or less if those elements reacted in turn"]}, "run_times": ["structure search with the learned potential PET-MAD, 3 runs (78 to 118 atoms): 268 to 557 s each on 16 vCPUs (Intel Xeon).", "r²SCAN relaxation in our DFT code, 3 runs (78 to 118 atoms): 40 to 104 s each on 16 vCPUs (AMD EPYC, Intel Xeon).", "r²SCAN single point in our DFT code (118 atoms): 194 s on 16 vCPUs (AMD EPYC).", "r²SCAN single point in our DFT code, 2 runs (78 to 118 atoms): 31 to 69 s each on 16 vCPUs (AMD EPYC)."]}